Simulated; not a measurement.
{"formula": "NbIr4Zn3", "space_group": "P4/mmm", "property": "plasma frequency and Fermi velocity", "method": {"name": "r²SCAN", "program": "The DFT code and BoltzTraP2 26.3.1", "known_error": "In our tests on 28 metals, its plasma frequencies missed the measured ones by 13% in the median and were mostly too high, most of all in the magnets Fe and FeSn, at 1.7 and 2.6 times the measured."}, "notes": ["BoltzTraP2 interpolated the bands from 180 irreducible k-points. The sums over the Fermi surface are at 300 K, without spin–orbit coupling. The plasma frequency is Drude's, unscreened. All electrons are taken to have one mean free path λ, which isn't calculated. Correlations that make electrons heavier are left out."], "values": {"plasma_frequency_eV": 4.65, "rms_fermi_velocity_1e5_m_per_s": 7.65, "resistivity_times_mean_free_path_1e-16_ohm_m2": 17.9, "lowest_plasma_frequency_eV": 4.38, "highest_plasma_frequency_eV": 5.14, "resistivity_times_mean_free_path_along_best_axis_1e-16_ohm_m2": 14.5, "resistivity_times_mean_free_path_along_worst_axis_1e-16_ohm_m2": 20.3}, "structure": {"cell": {"a": 4.296, "c": 6.142}, "sites": [["Nb", "1a", 0, 0, 0], ["Ir", "4i", 0, 0.5, 0.2559], ["Zn", "1b", 0, 0, 0.5], ["Zn", "1c", 0.5, 0.5, 0], ["Zn", "1d", 0.5, 0.5, 0.5]], "relaxed_in": "r²SCAN", "starting_structure": "a calculated one from the Alexandria database"}, "ground_state": {"method": "r²SCAN", "program": "dft", "energy_above_hull_meV_per_atom": 50, "magnetic_order": "none"}, "notes_on_the_results": {"notes": ["The plasma frequency is 4.38 eV in the ab plane and 5.14 along c, with a root mean square of 4.65. On their own k-mesh, these sums have 0.20 states per eV and atom at the Fermi level.", "The resistivity times λ is 20.3 × 10⁻¹⁶ Ω m² in the ab plane and 14.5 along c, with a harmonic mean of 17.9."]}, "run_times": {"this_property": ["r²SCAN single point with band energies, 2 runs (8 atoms, 392 k-points): 22 s (bands at 75 k-points) and 27 s (bands at 180 k-points) on 4 vCPUs (Intel Xeon).", "r²SCAN single point with band energies (8 atoms, 392 k-points, bands at 320 k-points): 12 s on 16 vCPUs (Intel Xeon).", "BoltzTraP2, band interpolation and Boltzmann transport, 2 runs (8 atoms, 7 bands): 16 s (180 irreducible k-points) and 17 s (75 irreducible k-points) on 4 vCPUs (AMD EPYC).", "Together these used 8.7 vCPU-minutes."]}}